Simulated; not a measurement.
{"formula": "CuMnO3", "space_group": "P-1", "property": "effective masses", "method": {"name": "r²SCAN+U without spin–orbit coupling or phonons, as the bare bands' conductivity masses, averaged over each edge's carriers at 300 K", "program": "The DFT code and BoltzTraP2 26.3.1", "known_error": "We have no test on magnets, whose masses depend strongly on the functional and the U."}, "notes": ["A carrier's mass is the harmonic mean over directions.", "The distance to the next band is the least at one k-point, among the states within 0.1 eV of the edge.", "A density-of-states mass is that of one band with both spins which would hold as many carriers.", "The moments are held in their order, which a real crystal may have lost at 300 K. Another order, even of nearly the same energy, can halve or double a heavy mass.", "These masses can depend strongly on the U, and with the same U two codes differed by a quarter in one of our tests. Real carriers in such a crystal may hop as small polarons, which are left out.", "Coordinates of k are in the reciprocal axes of the conventional cell.", "The remaining notes are on the crystal's structure and ground state.", "r²SCAN binds monovalent Cu in oxides too weakly against divalent Cu and the metal, by about 0.1 eV for each Cu atom in our test against measurement. So it makes Cu₂O unstable against CuO and Cu, though the real one is stable.", "r²SCAN+U can choose the wrong magnetic order, or give one to a crystal that really has none."], "caution": "Some of these results are doubtful; see the notes after them.", "values": {"electron_mass_mₑ": 1.1, "electron_masses_by_direction_mₑ": {"at 20° from [101]": 0.57, "at 11° from [10−1]": 1.3, "at 20° from b": 4.7}, "electron_density_of_states_mass_mₑ": 1.0, "effective_density_of_conduction_states_at_300_K_per_cm3": 2.5e+19, "conduction_bottom_at": "zone-boundary point k = (0, 0.5, 0)", "distance_to_the_next_conduction_band_of_its_spin_eV": 0.53, "distance_to_the_conduction_bottom_of_the_other_spin_eV": 1.91, "hole_mass_mₑ": 2.3, "hole_masses_by_direction_mₑ": {"at 8° from [1−11]": 1.3, "at 14° from b": 2.6, "at 6° from [10−1]": 5.3}, "hole_density_of_states_mass_mₑ": 3.3, "effective_density_of_valence_states_at_300_K_per_cm3": 1.5e+20, "valence_top_at": "zone-boundary point k = (0, 0.5, 0.5)", "distance_to_the_next_valence_band_of_its_spin_eV": 0.23, "distance_to_the_valence_top_of_the_other_spin_eV": 0.47}, "structure": {"cell": {"a": 4.806, "b": 4.93, "c": 5.175, "alpha": 65.58, "beta": 88.4, "gamma": 62.39}, "sites": [["Cu", "2i", 0.141, 0.2243, 0.4364], ["Mn", "2i", 0.3421, 0.8131, 0.0248], ["O", "2i", 0.0477, 0.002, 0.2417], ["O", "2i", 0.2947, 0.255, 0.7754], ["O", "2i", 0.4185, 0.3628, 0.2213]], "relaxed_in": "r²SCAN+U (U = 1.7 eV on Mn)", "starting_structure": "a calculated one from the Materials Project"}, "ground_state": {"method": "r²SCAN+U", "program": "dft", "energy_above_hull_meV_per_atom": 11, "magnetic_order": "ferrimagnetic"}, "notes_on_the_results": {"notes": ["The gap of these bands, 0.16 eV, is well under HSE06's, 2.32, but HSE06 can overstate the gaps of such compounds, so either may be the nearer.", "The real crystal may be a metal, without these band edges.", "The remaining notes are on the crystal's structure and ground state.", "The crystal's relaxation began in space group R-3 with 10 atoms in the primitive cell, and didn't keep that symmetry.", "The gap depends on the magnetic order: on the k-points of the final runs in r²SCAN+U, an order with opposed spins at +17.7 meV per Cu or Mn atom has a gap about 0.5 eV wider than the given order's.", "The crystal has moments on Cu, which has no U, and in our tests on such compounds so narrow a gap in r²SCAN+U was typically a seventh of HSE06's."]}, "run_times": {"this_property": ["r²SCAN+U single point with band energies, 6 runs (10 atoms, 432 k-points, spin-polarised): from 16 s (bands at 1 k-point) to 26 s (bands at 304 k-points) on 16 vCPUs (AMD EPYC), summing to 2.2 min.", "BoltzTraP2, band interpolation and Boltzmann transport (10 atoms, 4 bands, 821 irreducible k-points): 23 s on 4 vCPUs (Intel Xeon).", "Together these used 38 vCPU-minutes."]}}